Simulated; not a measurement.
{"film": "amorphous In–Ga–Zn oxide (In:Ga:Zn = 4:2:3)", "defect": "one H in an oxygen vacancy", "method": "Plane-wave PAW DFT in VASP 6.6.1, with the potentials In_d, Ga_d_GW, Zn, O and H, at 450 eV, in a periodic amorphous cell of about 72 metal atoms, made self-consistent at the one k-point (¼, ¼, ¼). Each run begins with a rough one in PBEsol, which in a charged cell gives a BRMIX warning, as it starts from neutral atoms. Every run is a single point at a structure that r²SCAN relaxed in our DFT code, in a cell that a learned potential had quenched. A defect's structure is a minimum from a search about one site. It needn't be the lowest there, nor its charge the stable one. The cell has one defect for about 100 O, and a uniform background cancels any charge. Its O are matched to the perfect film's by the least movement, which also names any vacant site, and a distance from the defect is from the nearest of that site and its H. r²SCAN and LAK are meta-GGAs, and HSE06 is a screened hybrid. A quadrupole coupling, as NMR sees it, is C_Q = eQV_zz/h, where V_zz is the largest principal value in size of the electric field gradient at the nucleus, with the atoms at rest and no spin. η is that tensor's asymmetry, from 0 to 1, and near 1 the sign of C_Q means little. Q is 2.85783 for ²H, −25.58 for ¹⁷O, 772 for ¹¹⁵In, 107 for ⁷¹Ga and 122 for ⁶⁷Zn, in mb (Pyykkö, Mol. Phys. 116, 1328, 2018), the last good to 8%. The cores are frozen, so their polarisation is left out. The atoms described are any H, any hydroxyl's O, the nearest metal to any H on metal and, where electrons are trapped, the nearby metal or pair of metals whose spheres gain most s electrons in r²SCAN. Beside an H, those must also match the metals that hold the electrons in our DFT code. If that leaves no O or no metal, the most changed one is added, which is that within 4 Å whose 1s level the defect moves most, up or down. In, Ga and Zn count as bonded to O within 2.65, 2.35 and 2.5 Å, and to H within 2.45, 2.2 and 2.25, and H to O within 1.3.", "film's_making": "The film is modelled by 6 cubic, periodic and stoichiometric cells of 168 atoms, with no surface and no hydrogen of their own. A learned potential cooled each from a melt, at 10 K/ps from 1,900 to 700 K, at no pressure. 2 more of this film's cells were dropped for beginning to crystallise. r²SCAN relaxed the cells to zero pressure, though a cube keeps a shear stress of about 1 GPa, and aged them: it put a vacancy (neutral, and +2) or a proton at each O, or a hydride beside each metal atom, relaxed, undid that and relaxed again, and kept any form that was over 0.04 eV lower with no O–O or metal–metal bond. A wider search can still find lower ones. A sputtered or ALD film isn't made so, and its structure may differ.", "known_errors": "Against PySCF's r²SCAN with all electrons in 11 small molecules, the gradients at In, Ga and Zn were on average 10 to 12% too small with the usual potentials, and 2 to 4% with semicore ones, which free the next s and p shells. With either they were about 4% too small at O, and 3% too large at H. In four cells of amorphous InGaZnO₄, semicore potentials raised In's by 10%, Ga's by 9% and Zn's by 4%. No value here is corrected for that. In five defects' cells with the usual potentials, a cutoff of 600 eV or four k-points moved an element's in r²SCAN by under 1% on average. No larger cell was tried, and no second code has repeated a film.", "lab_check": "Against seven measured couplings of Zn, Ga and O in crystalline oxides and hydroxides, r²SCAN's median miss was 20%, which misses our bar of 15%, LAK's 20% and HSE06's 18%. r²SCAN's were 20 to 26% too small at three Ga, 43% at the one Zn, and up to 17% too large at three O. With semicore potentials, which we tried afterwards, its median miss was 18%. We found none at In or H, or in a film.", "series": "Quadrupole couplings: single H atoms in oxygen vacancies in amorphous In–Ga–Zn oxide (In:Ga:Zn = 4:2:3)", "cell": {"name": "cell 2, site 73, from a later search", "atoms_with_no_defect": "In32 Ga16 Zn24 O96", "side_Å": 12.93, "film's_density_g/cm³": 6.04}, "charge": "−1", "hydrogen_is": "H on metal", "metals_about_the_vacant_site_in_the_perfect_film": "In2Zn2", "atoms_within_4_Å_of_the_defect_or_described_below,_by_their_numbers_in_this_cell,_xyz_in_Å": "the vacant site: 0.59 -1.51 -1.10; H 167: 0.00 0.00 0.00; Zn 65: 0.45 -1.09 1.14; In 6: 2.17 -2.20 -1.16; In 5: -1.71 0.75 -0.80; In 21: 0.82 -0.50 -2.96; Zn 64: -1.28 -2.81 -1.12; O 166: -1.36 2.26 0.49; Zn 66: -0.98 1.33 2.12; O 144: 2.19 -2.06 1.00; O 92: -1.03 -2.49 0.84; O 161: 0.16 -0.11 2.77; O 83: -2.23 -1.14 -1.48; O 85: 2.19 1.03 -1.62; O 105: -0.83 0.96 -2.71; O 72: -0.27 -3.60 -3.16; O 82: -2.60 0.08 1.81; Ga 41: 2.85 1.67 -0.01; O 153: 1.88 2.30 1.52; O 111: 2.38 -4.32 -1.54; O 165: 2.47 -1.55 -4.07; Ga 43: -2.62 -1.76 1.60; O 89: 4.12 -1.63 -1.66; O 87: -0.09 -5.07 -0.88; O 84: -0.45 -0.97 -4.56; Ga 36: 1.00 -4.86 -2.65; Zn 57: -0.52 3.83 -0.16", "about_this_form": ["Its H is bonded as at charge +1, and metals nearby trap the two further electrons. Except in Ga-rich films with no In, such forms nearly always lie over their site's form at +1 in HSE06, even with the Fermi level at the conduction edge."], "nuclei": [{"nucleus": "²H of atom 167", "is": "an H on metal", "neighbours_(and_how_many_O_each_metal_has)": "Zn at 1.64 Å (3 O), In at 2.03 Å (4 O); nearest O at 2.68 and 2.77 Å", "C_Q_MHz": {"r²SCAN": 0.064, "LAK": 0.066, "HSE06": 0.066}, "η": {"r²SCAN": 0.14, "LAK": 0.14, "HSE06": 0.15}}, {"nucleus": "¹⁷O of atom 165", "is": "the most changed O within 4 Å", "neighbours_(and_how_many_O_each_metal_has)": "Ga at 1.81 Å (4 O), Zn at 1.91 Å (4 O), In at 2.24 Å (5 O)", "from_the_defect_Å": 3.52, "in_the_perfect_film": "Ga at 1.84 Å (4 O), Zn at 1.99 Å (4 O), In at 2.22 Å (6 O), In at 2.61 Å (5 O)", "moved_from_there_Å": 0.54, "in_the_perfect_film_in_r²SCAN": {"C_Q_MHz": 3.77, "η": 0.56}, "C_Q_MHz": {"r²SCAN": 5.19, "LAK": 4.82, "HSE06": 5.43}, "η": {"r²SCAN": 0.08, "LAK": 0.09, "HSE06": 0.08}}, {"nucleus": "⁶⁷Zn of atom 65", "is": "the nearest metal to an H on metal", "neighbours": "O at 1.92, 2.00 and 2.06 Å; H at 1.64 Å; nearest metal Zn at 2.98 Å", "from_the_defect_Å": 1.64, "in_the_perfect_film": "O at 1.91, 1.98, 1.98 and 2.13 Å; nearest metal In at 3.04 Å", "moved_from_there_Å": 0.3, "in_the_perfect_film_in_r²SCAN": {"C_Q_MHz": 32.1, "η": 0.22}, "C_Q_MHz": {"r²SCAN": 14.0, "LAK": 14.4, "HSE06": 14.7}, "η": {"r²SCAN": 0.05, "LAK": 0.02, "HSE06": 0.05}}, {"nucleus": "¹¹⁵In of atom 6", "is": "a metal with a share of the trapped electrons", "neighbours": "O at 2.09, 2.16 and 2.17 Å; nearest metal In at 2.82 Å", "from_the_defect_Å": 1.73, "in_the_perfect_film": "O at 2.02, 2.07, 2.10, 2.12 and 2.61 Å; nearest metal Zn at 3.04 Å", "moved_from_there_Å": 0.38, "s_electrons_gained_in_r²SCAN": 0.15, "in_the_perfect_film_in_r²SCAN": {"C_Q_MHz": 207, "η": 0.7}, "C_Q_MHz": {"r²SCAN": -216, "LAK": -236, "HSE06": -233}, "η": {"r²SCAN": 0.35, "LAK": 0.32, "HSE06": 0.33}}, {"nucleus": "¹¹⁵In of atom 21", "is": "a metal with a share of the trapped electrons", "neighbours": "O at 2.10, 2.22, 2.24, 2.37 and 2.45 Å; nearest metal In at 2.82 Å", "from_the_defect_Å": 2.13, "in_the_perfect_film": "O at 2.08, 2.14, 2.17, 2.22, 2.31 and 2.32 Å; nearest metal Ga at 3.00 Å", "moved_from_there_Å": 0.16, "s_electrons_gained_in_r²SCAN": 0.09, "in_the_perfect_film_in_r²SCAN": {"C_Q_MHz": -149, "η": 0.9}, "C_Q_MHz": {"r²SCAN": -253, "LAK": -260, "HSE06": -268}, "η": {"r²SCAN": 0.77, "LAK": 0.71, "HSE06": 0.76}}], "other_atoms_within_4_Å": {"columns": "the atom (and its neighbours), its distance from the defect in Å, C_Q in MHz in the perfect film in r²SCAN, the same here in r²SCAN, LAK and HSE06, and η here in r²SCAN", "rows": ["In 5 (4 O and 1 H, was 4 O) 2.03 -356 -341 -338 -365 0.42", "Zn 64 (4 O, was 5 O) 2.27 -13.1 18.6 19.0 18.8 0.38", "O 166 (InZn2) 2.68 4.95 4.49 4.03 4.72 0.14", "Zn 66 (4 O) 2.69 25.4 26.1 26.6 26.8 0.67", "O 144 (In2Zn2) 2.70 2.60 2.72 2.51 2.84 0.65", "O 92 (GaZn3) 2.71 -1.79 -1.58 -1.56 -1.66 0.41", "O 161 (GaZn2) 2.78 5.87 5.28 5.03 5.42 0.82", "O 83 (In2Zn) 2.87 5.99 5.57 5.28 5.77 0.42", "O 85 (InGa2) 2.92 5.76 5.47 5.12 5.66 0.81", "O 105 (In2Zn2) 2.99 0.74 -0.77 -0.81 -0.67 0.23", "O 72 (Ga2Zn2) 3.05 -3.03 -2.75 -2.62 -2.91 0.99", "O 82 (Ga2Zn) 3.17 4.67 -4.89 -4.75 -5.03 0.96", "Ga 41 (4 O) 3.30 18.4 19.1 19.0 19.7 0.41", "O 153 (InGa2) 3.34 5.40 5.02 4.78 5.16 0.28", "O 111 (In3Ga) 3.36 2.78 2.27 2.15 2.30 0.47", "Ga 43 (4 O) 3.54 15.8 15.9 16.1 16.5 0.50", "O 89 (InGaZn) 3.58 4.90 5.00 4.59 5.23 0.24", "O 87 (In2Ga) 3.62 4.20 -3.51 -3.27 -3.74 0.64", "O 84 (InGaZn) 3.65 4.23 3.90 3.60 4.08 0.45", "Ga 36 (5 O) 3.71 13.4 16.6 17.0 17.1 0.55", "Zn 57 (4 O) 3.87 25.2 22.7 23.0 23.5 0.60"]}, "run_times": ["r²SCAN ground state, with core levels and field gradients, in VASP, 2 runs (168 atoms): 508 to 546 s each on 16 vCPUs (AMD EPYC, Intel Xeon).", "LAK ground state, with core levels and field gradients, in VASP (168 atoms): 691 s on 16 vCPUs (Intel Xeon).", "HSE06 ground state, with core levels and field gradients, in VASP (168 atoms): 3,104 s on 16 vCPUs (AMD EPYC)."]}